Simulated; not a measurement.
{"formula": "Rh2FeSn", "space_group": "I4/mmm", "property": "the formation energy and the cohesive energy", "method": {"name": "the RPA on formation and cohesion, starting from the crystal as relaxed in r²SCAN", "program": "VASP 6.6.1", "as_run": ["VASP calculated the energy by the RPA, with exact exchange, on r²SCAN's orbitals, for the structure that r²SCAN relaxed, and moved no atom."], "by_quantity": ["formation energy: RPA; from white Sn", "cohesive energy: RPA"], "in_general": "Exact exchange plus correlation in the random-phase approximation (RPA), on r²SCAN's orbitals, for the relaxed crystal, its elements and most free atoms, without vibrations. It takes metals and magnets. In our tests it missed 41 measured formation enthalpies by 0.05 eV per atom on average, and r²SCAN by 0.07. Twelve light insulators' cohesive energies were 0.1 to 0.4 eV per atom below the measurements in Goldzak et al. (2022). VASP gives the exchange and correlation energies. In a second check, our DFT code repeats them for the crystal and most elements, but no free atom. Our own scripts combine and extrapolate runs with several cutoffs, k-meshes, boxes and frozen cores.", "caveats": ["In our two tests on magnetic alloys the RPA was no surer than r²SCAN: both came within 0.02 eV per atom of CoPt's measured formation enthalpy, and bound FePt about 0.1 too strongly.", "The error is judged from the changes with the k-mesh and from tests against a second program. The cohesive energy's error also has an allowance for the free atoms, which is largest, and partly a guess, for an open d shell. Both errors leave out the RPA's own error.", "The RPA's orbitals, r²SCAN's and not PBEsol's, were chosen here partly because they matched measured energies and volumes slightly better, in tests that may have included this crystal."]}, "notes": ["VASP calculated the energy by the RPA, with exact exchange, on r²SCAN's orbitals, for the structure that r²SCAN relaxed, and moved no atom.", "In our two tests on magnetic alloys the RPA was no surer than r²SCAN: both came within 0.02 eV per atom of CoPt's measured formation enthalpy, and bound FePt about 0.1 too strongly.", "The energy of Rh₂FeSn is raised by an estimated 0.01 eV per atom, in step with its pure elements' when their magnetism is taken from PBEsol's orbitals, which give truer moments.", "Each code has its own such shift, which cancels in a formation energy as far as the atoms keep their elements' moments.", "The exact exchange has a correction for the frozen outer core of Sn, from separate runs with and without those shells in the valence.", "The error is judged from the changes with the k-mesh and from tests against a second program. The cohesive energy's error also has an allowance for the free atoms, which is largest, and partly a guess, for an open d shell. Both errors leave out the RPA's own error. The calculations went as far as 125 k-points for Rh₂FeSn, with reduced cutoffs on the finest mesh."], "values": {"formation_energy_by_the_RPA_in_eV_per_atom": "-0.45 (from white Sn)", "cohesive_energy_by_the_RPA_in_eV_per_atom": 5.15}, "structure": {"cell": {"a": 4.134, "c": 6.99}, "sites": [["Rh", "4d", 0, 0.5, 0.25], ["Fe", "2a", 0, 0, 0], ["Sn", "2b", 0, 0, 0.5]], "relaxed_in": "r²SCAN", "starting_structure": "a calculated one from the Materials Project"}, "notes_on_the_results": {"notes": ["Formation energy by the RPA: −0.45 ± 0.04 eV per atom, from fcc Rh (space group Fm-3m), ferromagnetic bcc Fe (space group Im-3m) and white Sn (space group I4_1/amd), whose energies were found beforehand. r²SCAN makes the moments of metallic Fe too large, so the magnetic part of its energy is the RPA's on PBEsol's orbitals, which in VASP raises the metal's energy by 0.03 eV for each Fe atom. Solid Rh, Fe and Sn are as r²SCAN+rVV10 relaxed them.", "r²SCAN itself gives a formation energy of −0.383 eV per atom, from grey Sn (space group Fd-3m). From the RPA's forms of the elements it would give about −0.41.", "Cohesive energy by the RPA: 5.15 ± 0.21 eV per atom, from free atoms, without zero-point motion. For comparison, it gives 5.7 ± 0.3 for fcc Rh, 4.2 ± 0.6 for ferromagnetic bcc Fe and 3.28 for white Sn, in eV per atom.", "r²SCAN itself gives a cohesive energy of 5.09 eV per atom. All of these leave out spin–orbit coupling, which lowers a free atom of Sn, whose shell is open. That alone would make a measured cohesive energy lower, by up to about 0.18 eV per atom.", "Rh₂FeSn was run with spin, in the magnetic order that it was relaxed in, and r²SCAN's orbitals give it up to 3.3 μB on an atom."], "on_the_method": {"uncertainty_of_the_calculation": {"formation energy": "0.04 eV per atom", "cohesive energy": "0.21 eV per atom"}}}, "run_times": {"this_calculation": ["Choice of k-meshes: 1 s on 4 vCPUs (AMD EPYC).", "VASP, r²SCAN ground state, 2 runs (4 atoms, spin-polarised): 40 s (16 k-points) and 14 min (18×18×18 k-mesh) on 16 vCPUs (AMD EPYC).", "VASP, RPA@r²SCAN total energy with its ground state (4 atoms, 16 k-points, 460 eV cutoff, all bands, 307 eV response cutoff, spin-polarised): 17 min on 32 vCPUs (AMD EPYC).", "VASP, EXX@r²SCAN energy with its ground state, 2 runs (4 atoms, 3×3×3 k-mesh, spin-polarised): 82 to 85 s each on 16 vCPUs (AMD EPYC).", "VASP, RPA@r²SCAN total energy at reduced cutoffs with its ground state, 2 runs (4 atoms, 380 eV cutoff, bands to 220 eV, 150 eV response cutoff, spin-polarised): 2.7 min (16 k-points) and 13 min (54 k-points) on 16 vCPUs (AMD EPYC).", "VASP, RPA@r²SCAN total energy at reduced cutoffs with its ground state (4 atoms, 5×5×5 k-mesh, 380 eV cutoff, bands to 220 eV, 150 eV response cutoff, spin-polarised): 31 min on 32 vCPUs (Intel Xeon).", "Together these used 34 vCPU-hours."]}}